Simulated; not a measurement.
{"formula": "KBiW2O8", "space_group": "C2/c", "property": "electronic permittivity and Born charges", "method": {"name": "HSE06 perturbation theory, with the ions held, on the structure from r²SCAN", "program": "dft", "known_error": "In our tests of HSE06 on 19 crystals without moments, the electronic permittivity was typically 2% from the measured one, and at worst 35% too low."}, "notes": ["The indices and the reflectance, at normal incidence, hold well below the gap and above the vibrations, and the polarisability is by Clausius and Mossotti's relation. A single permittivity is a mean over directions, and the single index and the reflectance follow from the mean electronic permittivity. The principal indices are listed lowest first, and the birefringence is their spread.", "Tensors have x along a and y in the plane of a and b, and a Born tensor is that of the atom at its site's listed position, with a row for each direction of the field. An element's sites are numbered in the structure's order.", "The structure's stability wasn't tested in HSE06.", "The values leave out spin–orbit coupling.", "The remaining notes are on the crystal's structure and ground state.", "With spin–orbit coupling a gap in r²SCAN is usually too narrow, so it needn't be nearer the real one than the gap without."], "values": {"electronic_permittivity": 4.54, "refractive_index": 2.13, "principal_refractive_indices": [2.118, 2.131, 2.144], "birefringence": 0.026, "reflectance_below_the_gap": 0.13, "electronic_polarisability_Å3_per_formula_unit": 21.4, "electronic_permittivity_tensor": [[4.52, 0, 0.03], [0, 4.6, 0], [0.03, 0, 4.51]], "born_charges_e": [{"site": "K", "mean": 1.27, "tensor": [[1.17, 0, 0.02], [0, 1.42, 0], [0.03, 0, 1.23]]}, {"site": "Bi", "mean": 5.86, "tensor": [[5.41, 0, -0.12], [0, 6.7, 0], [0.06, 0, 5.47]]}, {"site": "W", "mean": 6.32, "tensor": [[6.66, 0.24, -0.1], [0.65, 5.92, -0.55], [-0.15, -0.93, 6.39]]}, {"site": "O1", "mean": -2.76, "tensor": [[-2.01, 0.65, -0.79], [0.6, -3.0, -1.1], [-0.62, -1.3, -3.26]]}, {"site": "O2", "mean": -2.49, "tensor": [[-3.99, 2.21, -0.38], [2.21, -2.35, 0.21], [-0.23, 0.19, -1.12]]}, {"site": "O3", "mean": -2.06, "tensor": [[-2.45, -0.53, 1.69], [-0.25, -1.12, 0.23], [1.47, 0.49, -2.61]]}, {"site": "O4", "mean": -2.59, "tensor": [[-1.49, 0.11, -0.38], [0.05, -3.51, 1.5], [-0.52, 1.93, -2.75]]}]}, "structure": {"cell": {"a": 10.845, "b": 10.626, "c": 7.624, "beta": 131.11}, "sites": [["K", "4e", 0, 0.2053, 0.25], ["Bi", "4e", 0, 0.777, 0.25], ["W", "8f", 0.1945, 0.5007, 0.7342], ["O", "8f", 0.0214, 0.3941, 0.9741], ["O", "8f", 0.1301, 0.0817, 0.6863], ["O", "8f", 0.1903, 0.4308, 0.4432], ["O", "8f", 0.2244, 0.1547, 0.1341]], "relaxed_in": "r²SCAN", "starting_structure": "a calculated one from the Materials Project"}, "ground_state": {"method": "r²SCAN", "program": "dft", "energy_above_hull_meV_per_atom": 0, "magnetic_order": "none"}, "notes_on_the_results": {"notes": ["The remaining notes are on the crystal's structure and ground state.", "Without spin–orbit coupling, a wide gap in r²SCAN of an oxide of Bi is typically within about 10% of the measured edge of absorption."]}, "run_times": {"this_property": ["HSE06 single point (24 atoms, 2×2×2 k-mesh): 13 s on 16 vCPUs (AMD EPYC).", "HSE06 DFPT permittivity and Born charges with their ground state (24 atoms, 2×2×2 k-mesh, further k-points of its own for the field's response): 1.8 min on 16 vCPUs (AMD EPYC).", "Together these used 33 vCPU-minutes."]}}